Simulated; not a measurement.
{"formula": "Li4Fe3AlO8", "space_group": "R-3m", "property": "magnetic ordering temperature, exchange couplings and magnons", "method": {"name": "r²SCAN+U (U = 2.5 eV on Fe) fit to collinear orders' energies, with a classical Monte Carlo", "program": "The DFT code and UppASD 6.0.2", "known_error": "On oxides and fluorides with a U it was mostly too low, and came within a quarter of the measured ordering temperature for 7 of 9 in our first test but only 1 of 11 in a second, where it gave 0.1 to 2 times the measured one, and it was far too high for a ferromagnetic iodide."}, "notes": ["These values belong to the calculated collinear order, which may well not be the real one, and another order would have others.", "The couplings are from the energies of collinear orders, with the relaxed crystal held. 17 runs were made, in cells of up to 32 atoms. The k-meshes have 32 to 64 points.", "The model leaves out anisotropy, which can hold a collinear order against a small gain.", "The Curie–Weiss temperature is much rougher than an ordering temperature, and can have the wrong sign where couplings compete.", "A coupling's neighbours are the number of such pairs that an atom of its first site has, on average.", "With the same couplings, quantum spins S would have mean-field and Curie–Weiss temperatures (S + 1)/S times as large as these classical ones.", "With a U the couplings and magnons may still be too strong. Classical spins order too low, which can hide that in the temperature.", "The remaining notes are on the crystal's structure and ground state.", "In our tests on oxides, the gap in r²SCAN with a U missed measured ones by 0.5 eV on average, and was about as often too wide as too narrow.", "r²SCAN+U can choose the wrong magnetic order, or give one to a crystal that really has none."], "caution": "Some of these results are doubtful; see the notes after them.", "values": {"neel_temperature_K": null, "mean_field_temperature_K": null, "curie_weiss_temperature_K": 54, "model_keeps_the_order": false, "magnon_bandwidth_meV": null, "mean_spins_with_what_they_induce_μB": {"Fe": 5.0}, "chief_couplings": [{"pair": "Fe–Fe", "distance_Å": 2.92, "neighbours": 4, "spins": "parallel", "J_meV": 6.84}, {"pair": "Fe–Fe", "distance_Å": 5.06, "neighbours": 4, "spins": "parallel", "J_meV": -0.18}, {"pair": "Fe–Fe", "distance_Å": 5.84, "neighbours": 2, "spins": "parallel", "J_meV": -2.16}, {"pair": "Fe–Fe", "distance_Å": 5.84, "neighbours": 4, "spins": "parallel", "J_meV": -1.43}, {"pair": "Fe–Fe", "distance_Å": 5.87, "neighbours": 4, "spins": "opposed", "J_meV": -0.37}, {"pair": "Fe–Fe", "distance_Å": 5.87, "neighbours": 2, "spins": "opposed", "J_meV": -0.15}, {"pair": "Fe–Fe", "distance_Å": 6.56, "neighbours": 8, "spins": "opposed", "J_meV": -0.1}]}, "structure": {"cell": {"a": 5.842, "c": 14.414}, "sites": [["Li", "3a", 0, 0, 0], ["Li", "9e", 0.5, 0, 0], ["Fe", "9d", 0.5, 0, 0.5], ["Al", "3b", 0, 0, 0.5], ["O", "6c", 0, 0, 0.2442], ["O", "18h", 0.1598, 0.8402, 0.5746]], "relaxed_in": "r²SCAN+U (U = 2.5 eV on Fe)", "starting_structure": "a calculated one, made by putting other elements into a structure from the Materials Project or the Crystallography Open Database and relaxing it with the learned potential PET-OMat"}, "ground_state": {"method": "r²SCAN+U", "program": "dft", "energy_above_hull_meV_per_atom": 34, "magnetic_order": "antiferromagnetic"}, "notes_on_the_results": {"notes": ["They are fitted to E = −Σ J e·e over pairs of unit vectors, so a positive J favours parallel spins. There are 8 couplings, out to 6.6 Å, which take in those of longer bonds. Of the couplings, 1 is too small to tell from none, and taken as none. The fit misses the energies by 0.10 meV per spin, where those energies span 20 meV per spin.", "All of one atom's couplings add up to: Fe +19.3 meV. In such a sum each counts as positive where it favours this order. In the model, parallel spins lie 2.6 meV per spin above this order, with the structure held.", "Cooled in UppASD, the model ends in a spiral or canted state, 0.50 meV per spin below this order. That gain is 5.0% of the cooled state's energy. In that state the Fe–Fe pairs at 2.92 Å that are parallel in this order have a mean cosine of +0.79, and the Fe–Fe pairs at 5.84 Å that are parallel in this order have a mean cosine of +0.29.", "In a classical Monte Carlo (UppASD) the cooled state orders at 15 K, against 79 K in mean field. Since that state isn't the collinear order that was calculated, neither of its temperatures is given as a value. Many other orders have almost the same energy, and the order in which the simulated sample began may only be frozen in, so the Monte Carlo's figure is an upper bound."]}, "run_times": {"this_property": ["r²SCAN+U single point, 4 runs (spin-polarised): from 12 s to 35 s (both of those: 16 atoms, 4×4×4 k-mesh) on 4 vCPUs (Intel Xeon), summing to 1.7 min.", "r²SCAN+U single point, 13 runs (32 atoms, spin-polarised): from 7 s (36 k-points) to 22 s (32 k-points) on 16 vCPUs (Intel Xeon), summing to 3.3 min.", "UppASD, classical Heisenberg Monte Carlo temperature scan with the model's ground state (6 spins and 84 couplings per cell, supercells of some thousands of spins): 54 s on 16 vCPUs (AMD EPYC).", "Together these used 73 vCPU-minutes."]}}